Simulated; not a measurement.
{"formula": "RhIrBr6", "space_group": "C2", "property": "one free layer's structure and bands, and the energy to peel it off the crystal", "method": {"name": "r²SCAN+rVV10, with HSE06 for the gap that is marked so", "program": "dft", "known_error": "In our tests its exfoliation energies lay within the wide scatter of measurements for three crystals and 35% under the one measurement for a fourth, the gaps of 11 monolayers were on average a fifth narrower than tunnelling spectra give on a substrate (which itself narrows them), and the ionisation energies of three dichalcogenides were within 0.15 eV of the usual values on a substrate, so that with the narrow gaps their affinities came out 0.4 to 0.6 eV too large, while wide-gap BN's ionisation energy was 1.5 eV too small. Those tests were all without HSE06."}, "notes": ["The layer's other figures leave out spin–orbit coupling.", "The shortest contact between the crystal's layers is Br–Br.", "The layer was relaxed with about 14 Å of vacuum between its images, keeping its symmetry, and wasn't tested for distortions or unstable vibrations. Its cell is converged to about 0.3% by its stress, with any steps made between relaxations in fixed cells.", "The space group and the ground state are the bulk crystal's, as are the sizes of the errors in the later notes, though their warnings about the method hold for the layer too.", "The remaining notes are on the crystal's structure and ground state.", "In our tests on compounds of Rh, Ir, Pd, Pt or Au with oxygen or a halogen, the gap in r²SCAN+rVV10 was typically 30 to 50% narrower than HSE06's, which may itself be too wide."], "caution": "Some of these results are doubtful; see the notes after them.", "values": {"exfoliation_energy_meV_per_Å2": 15.1, "exfoliation_energy_meV_per_atom": 65, "layer_band_gap_eV": 1.68, "layer_gap_is_direct": null, "layer_least_direct_gap_eV": 1.72, "layer_least_direct_gap_at": "M", "layer_band_gap_hse06_eV": 2.7, "layer_band_gap_with_spin_orbit_eV": 1.52, "layer_ionisation_energy_eV": 6.21, "layer_electron_affinity_eV": 4.52, "layer_magnetic_order": "none", "layer_thickness_between_outermost_nuclei_Å": 2.8, "layer_strain_when_freed_percent": 0.0, "layer_spacing_in_the_crystal_Å": 6.01, "shortest_contact_between_layers_Å": 3.76}, "structure": {"free_layer": {"layer_group_in_its_standard_setting": "p312", "cell": {"a": 6.323, "b": 6.323, "gamma": 120.0}, "columns": ["element", "x", "y", "height_Å"], "atoms": [["Rh", 0.0, 0.0, 0.0], ["Ir", 0.3333, 0.6667, 0.0], ["Br", 0.0168, 0.3333, -1.401], ["Br", 0.3165, 0.9832, -1.401], ["Br", 0.6667, 0.6835, -1.401], ["Br", 0.0168, 0.6835, 1.401], ["Br", 0.3165, 0.3333, 1.401], ["Br", 0.6667, 0.9832, 1.401]], "relaxed_in": "r²SCAN+rVV10"}, "bulk_crystal": {"cell": {"a": 6.321, "b": 10.953, "c": 6.327, "beta": 108.29}, "sites": [["Rh", "2a", 0, 0, 0], ["Ir", "2a", 0, 0.3332, 0], ["Br", "4c", 0.2235, 0.1667, 0.2342], ["Br", "4c", 0.2471, 0.492, 0.2321], ["Br", "4c", 0.2473, 0.8412, 0.2321]], "relaxed_in": "r²SCAN+rVV10", "starting_structure": "a calculated one from the Open Quantum Materials Database"}}, "ground_state": {"method": "r²SCAN+rVV10", "program": "dft", "energy_above_hull_meV_per_atom": 0, "magnetic_order": "none"}, "notes_on_the_results": {"notes": ["The layer's gap comes out indirect, with its valence top at M and its conduction bottom at a point 0.6 of the way from Γ to K, but by under 0.1 eV, too little for the method to settle.", "In HSE06, by the DFT code, at the same positions and without spin–orbit coupling, the layer's gap is 2.70 eV, direct or nearly so. The crystal's gap in HSE06 is 2.32 eV.", "In the DFT code's r²SCAN+rVV10, the layer's gap is 1.52 eV with spin–orbit coupling and 1.68 eV without."]}, "run_times": {"this_property": ["r²SCAN+rVV10 single point, 10 runs (8 atoms): from 6 s to 12 s (both of those: 80 k-points) on 4 vCPUs (AMD EPYC), summing to 85 s.", "r²SCAN+rVV10 relaxation in a fixed cell (8 atoms, 16 k-points, cell with vacuum, 3 steps): 8 s on 4 vCPUs (AMD EPYC).", "r²SCAN+rVV10 single point with band energies, 2 runs (8 atoms, 16 k-points, bands at 18 k-points, cell with vacuum): 12 to 19 s each on 4 vCPUs (AMD EPYC).", "r²SCAN+rVV10 single point with band energies, 2 runs (8 atoms, 16 k-points, bands at 33 k-points, cell with vacuum): 11 s each on 16 vCPUs (AMD EPYC).", "HSE06 single point with band energies (8 atoms, 32 k-points, bands at 1 k-point, cell with vacuum): 21 s on 32 vCPUs (AMD EPYC).", "HSE06 single point with band energies (8 atoms, 80 k-points, bands at 4 k-points): 21 s on 16 vCPUs (AMD EPYC).", "r²SCAN+rVV10+SOC single point with band energies, 2 runs (8 atoms, 12 k-points, cell with vacuum): 14 s (with a search for the band edges over many further k-points) and 15 s (bands at 10 k-points) on 16 vCPUs (AMD EPYC).", "Together these used 39 vCPU-minutes."]}}